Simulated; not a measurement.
{"material": "amorphous Si₈₂La₁₃Sr₅ oxynitride with 66% N", "family": "silicate glasses and oxynitrides", "design": {"base": "Si", "second": "La", "second_percent": 13, "third": "Sr", "third_percent": 5, "fourth": null, "fourth_percent": 0, "nitrogen": 66}, "nominal_atomic_percent": {"La": 5.38, "N": 38.7, "O": 19.93, "Si": 33.92, "Sr": 2.07}, "method": "One cell of this glass, which learned potentials quenched from the melt and DFT then relaxed. One cell's values scatter about the glass's. Springs kept the hot anions from pairing. So fast a quench leaves more disorder than a real glass has, and the composition may really crystallise or unmix. VASP then calculated the cells in r²SCAN+rVV10 at one k-point, without spin. A cell counts as relaxed if no force is over 0.15 eV/Å. A learned potential proposes how the ions follow a strain or a field, and directions in which it slides are pinned. That can leave one cell's modulus a fifth too high. The moduli are Voigt's averages, an upper bound. Neighbours are counted within 1.32 times the cation's usual distance to its three nearest anions, and their means are over the cations. The mean bond length averages each kind of bond's median. The formation energy is from the elements' crystals and molecules, whose runs had their own cutoff and k-meshes, with no correction. The electrons' responses are plain r²SCAN's. The spectrum is of independent electrons on a finer mesh, with the empty bands raised by HSE06's shift. Tauc's line is fitted where α is 30,000 to 200,000 per cm, and no gap is given where it ends well below the cells' lowest transitions. The index is at 633 nm, from ε∞ in a finite field, with that spectrum's dispersion.", "check_against_measurements": {"summary": "Against measurements on dense films and bulk glasses of oxides and oxynitrides, this method's mean error, and its root-mean-square error in a change, were: density 1% low and 5% (45 cases); Young's modulus 18% low and 21% (29 cases); index 1% high and 3% (34 cases); dielectric constant κ 3% low and 37% (76 cases); Tauc gap 13% low and 23% (31 cases, and 1 with no value). Over amorphous materials of all sorts, they were 1% high and 2% for 50 bond lengths, and 1% high and 13% for 53 coordination numbers. No formation energy or thermal conductivity was compared.", "properties": {"density": {"bar": "met", "least_change_taken_as_resolved": "12%"}, "Young's modulus": {"bar": "missed, with an error in a change of 21% (23% among films), against a bar of 11% and 64% for predicting no change", "least_change_taken_as_resolved": "26%"}, "refractive index": {"bar": "missed, with an error in a change of 4.1% among films, against a bar of 3.5% and 19% for predicting no change", "least_change_taken_as_resolved": "7%"}, "dielectric constant κ": {"bar": "missed, with an error in a change of 37% (45% among films), against a bar of 15% and 90% for predicting no change", "least_change_taken_as_resolved": "45%"}, "Tauc gap": {"bar": "missed, with an error in a change of 23%, against a bar of 9% and 39% for predicting no change", "least_change_taken_as_resolved": "26%"}, "mean bond length": {"bar": "missed, with an error in a change of 2.7% among films, against a bar of 2% and 22% for predicting no change", "least_change_taken_as_resolved": "4%"}, "mean coordination number": {"bar": "missed, with an error in a change of 13% (15% among films), against a bar of 10% and 69% for predicting no change", "least_change_taken_as_resolved": "17%"}}}, "atoms_in_the_cell": {"La": 5, "N": 37, "O": 20, "Si": 33, "Sr": 2}, "density_g_per_cm3": 3.683, "youngs_modulus_gpa": 168.333, "mean_coordination": 4.55, "mean_bond_length_angstrom": 1.955, "formation_energy_ev_per_atom": -1.839, "static_dielectric_constant": 10.213, "refractive_index": 1.96, "tauc_gap_ev": 4.887, "bulk_modulus_gpa": 119.195, "shear_modulus_gpa": 66.555, "electronic_dielectric_constant": 3.743, "hse06_gap_between_levels_at_gamma_ev": 4.613, "failures": [], "structure_from_the_learned_potential": {"cubic_cell_side_angstrom": 10.599, "positions_angstrom": {"La": [[1.89, 8.345, 7.75], [9.365, 1.657, 7.473], [8.32, 8.217, 7.658], [8.844, 3.973, 1.899], [5.032, 6.673, 8.719]], "N": [[2.007, 1.734, 10.155], [2.71, 4.796, 0.821], [9.296, 8.598, 4.458], [10.429, 6.896, 6.851], [3.361, 10.175, 1.132], [5.148, 8.895, 3.472], [6.549, 5.058, 4.454], [7.371, 2.288, 3.955], [2.077, 1.788, 5.135], [6.785, 2.961, 0.952], [4.414, 3.666, 2.672], [9.474, 0.706, 5.308], [6.696, 10.594, 4.908], [0.759, 8.644, 9.857], [4.118, 9.289, 8.99], [0.889, 4.507, 6.006], [1.095, 2.506, 7.673], [7.534, 7.785, 1.971], [3.508, 7.299, 10.537], [1.364, 4.465, 3.119], [5.375, 1.015, 2.607], [9.264, 4.247, 4.246], [2.152, 2.032, 2.016], [0.352, 6.489, 4.074], [0.421, 6.246, 1.043], [8.486, 10.5, 2.719], [9.002, 10.215, 8.767], [0.898, 9.059, 5.644], [7.499, 5.953, 7.27], [5.064, 6.301, 2.168], [10.436, 0.547, 0.29], [4.321, 9.992, 6.192], [10.098, 8.872, 1.744], [6.231, 7.822, 5.91], [7.549, 5.449, 0.384], [7.686, 3.282, 6.478], [3.176, 0.066, 3.793]], "O": [[1.139, 5.461, 8.947], [5.272, 4.564, 9.637], [7.508, 3.562, 8.999], [3.847, 5.512, 4.495], [1.004, 0.048, 8.344], [9.638, 4.433, 7.999], [0.551, 0.108, 3.33], [3.446, 1.111, 7.88], [4.767, 1.875, 5.239], [5.178, 5.306, 6.662], [6.014, 0.537, 8.238], [3.005, 6.474, 6.96], [6.83, 7.857, 9.707], [9.153, 7.439, 10.226], [0.292, 3.64, 0.254], [2.563, 6.991, 2.466], [3.271, 3.773, 6.529], [4.456, 1.994, 0.394], [5.383, 8.861, 0.973], [10.156, 1.971, 2.048]], "Si": [[6.683, 4.185, 10.343], [0.271, 5.353, 7.447], [8.045, 4.43, 7.664], [5.934, 1.382, 4.203], [5.822, 7.872, 2.259], [5.638, 9.205, 5.148], [7.71, 7.08, 0.28], [10.582, 7.625, 5.269], [1.879, 1.113, 3.546], [0.22, 4.798, 4.464], [1.937, 1.39, 8.521], [3.946, 8.925, 0.032], [1.167, 5.054, 10.564], [7.776, 3.735, 4.854], [10.383, 9.981, 4.821], [10.528, 7.827, 0.452], [8.749, 8.725, 2.793], [6.458, 6.14, 5.922], [0.637, 2.045, 0.686], [8.158, 0.689, 4.249], [5.084, 5.107, 3.457], [3.641, 5.308, 6.084], [10.017, 0.123, 1.912], [3.545, 0.723, 5.324], [3.085, 1.195, 0.695], [10.508, 10.073, 9.52], [1.187, 6.179, 2.64], [4.326, 10.197, 2.633], [5.359, 2.494, 1.684], [3.524, 6.329, 1.283], [4.613, 10.44, 7.888], [2.675, 3.76, 2.242], [1.779, 3.077, 6.291]], "Sr": [[7.076, 0.044, 10.44], [5.335, 2.876, 7.702]]}}, "structure_relaxed_by_dft": {"cubic_cell_side_angstrom": 10.591, "positions_angstrom": {"La": [[1.904, 8.349, 7.742], [9.366, 1.656, 7.486], [8.342, 8.216, 7.647], [8.847, 3.97, 1.889], [5.043, 6.678, 8.703]], "N": [[2.004, 1.73, 10.153], [2.711, 4.785, 0.823], [9.296, 8.59, 4.456], [10.434, 6.896, 6.845], [3.345, 10.156, 1.139], [5.143, 8.881, 3.482], [6.551, 5.057, 4.449], [7.356, 2.292, 3.955], [2.06, 1.783, 5.142], [6.788, 2.946, 0.939], [4.421, 3.657, 2.664], [9.463, 0.712, 5.311], [6.685, 10.588, 4.912], [0.75, 8.639, 9.832], [4.099, 9.282, 8.983], [0.886, 4.514, 6.002], [1.085, 2.534, 7.683], [7.53, 7.775, 1.971], [3.511, 7.288, 10.519], [1.367, 4.464, 3.112], [5.372, 1.004, 2.605], [9.265, 4.243, 4.224], [2.153, 2.027, 2.02], [0.368, 6.491, 4.074], [0.426, 6.24, 1.039], [8.486, 10.493, 2.724], [8.981, 10.21, 8.75], [0.897, 9.07, 5.653], [7.486, 5.95, 7.28], [5.066, 6.29, 2.167], [10.409, 0.56, 0.271], [4.312, 9.979, 6.193], [10.089, 8.878, 1.726], [6.225, 7.818, 5.932], [7.543, 5.438, 0.381], [7.701, 3.286, 6.473], [3.174, 0.066, 3.8]], "O": [[1.15, 5.465, 8.942], [5.267, 4.558, 9.613], [7.511, 3.546, 8.992], [3.844, 5.5, 4.488], [0.979, 0.072, 8.335], [9.638, 4.45, 8.017], [0.55, 0.104, 3.325], [3.427, 1.112, 7.855], [4.755, 1.874, 5.24], [5.177, 5.293, 6.651], [5.993, 0.549, 8.241], [3.005, 6.468, 6.953], [6.827, 7.861, 9.706], [9.151, 7.421, 10.221], [0.295, 3.638, 0.242], [2.57, 6.992, 2.453], [3.269, 3.764, 6.526], [4.459, 1.97, 0.388], [5.37, 8.853, 0.983], [10.156, 1.969, 2.049]], "Si": [[6.677, 4.173, 10.33], [0.281, 5.358, 7.448], [8.048, 4.431, 7.664], [5.922, 1.382, 4.2], [5.817, 7.863, 2.27], [5.629, 9.194, 5.157], [7.704, 7.069, 0.281], [10.585, 7.629, 5.267], [1.88, 1.108, 3.549], [0.225, 4.797, 4.458], [1.928, 1.406, 8.515], [3.935, 8.914, 0.036], [1.178, 5.052, 10.557], [7.779, 3.735, 4.847], [10.375, 9.984, 4.818], [10.526, 7.819, 0.448], [8.748, 8.723, 2.791], [6.462, 6.133, 5.92], [0.638, 2.045, 0.683], [8.148, 0.693, 4.251], [5.086, 5.096, 3.451], [3.639, 5.297, 6.075], [10.001, 0.134, 1.898], [3.529, 0.72, 5.337], [3.08, 1.183, 0.695], [10.489, 10.067, 9.508], [1.193, 6.182, 2.636], [4.321, 10.18, 2.637], [5.365, 2.477, 1.678], [3.532, 6.317, 1.27], [4.597, 10.435, 7.88], [2.682, 3.751, 2.245], [1.769, 3.08, 6.292]], "Sr": [[7.038, 0.024, 10.439], [5.347, 2.876, 7.674]]}}, "run_times": ["melt and quench on the learned potential PET-MAD-S 1.6 (with VASP's single points, to correct its pressure), 6 runs (97 to 104 atoms): 5,416 to 6,244 s each on 4 vCPUs (AMD EPYC).", "r²SCAN+rVV10 relaxation in VASP, 6 runs (97 to 104 atoms): 284 to 1,368 s each on 16 vCPUs (AMD EPYC, Intel Xeon).", "r²SCAN response to a field in VASP, 4 runs (97 to 104 atoms): 1,007 to 2,039 s each on 16 vCPUs (AMD EPYC, Intel Xeon).", "r²SCAN+rVV10 force constants in VASP, 4 runs (97 to 104 atoms): 597 to 833 s each on 16 vCPUs (AMD EPYC).", "r²SCAN+rVV10 elastic constants in VASP, 6 runs (97 to 104 atoms): 666 to 1,112 s each on 16 vCPUs (AMD EPYC, Intel Xeon).", "HSE06 levels in VASP, 4 runs (97 to 104 atoms): 154 to 226 s each on 16 vCPUs (AMD EPYC).", "r²SCAN optical spectrum in VASP, 4 runs (97 to 104 atoms): 567 to 1,106 s each on 16 vCPUs (AMD EPYC, Intel Xeon)."]}